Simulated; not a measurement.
{"material": "amorphous SiO₂/largely crystalline HfO₂ with an oxide layer of 75% P and 25% Dy", "family": "dipole layers between amorphous silica and largely crystalline hafnia", "design": {"dopant": "Dy", "codopant": "P", "share": 75}, "added_cations_1e14_per_cm2": {"Dy": 1.81, "P": 5.44}, "method": "Learned potentials made this structure. NEP89 quenched the two films, and PET-MAD relaxed them, and then, with every mass set to 25 u, melted the middle of the stack at 5000 K, held it at 3200 K for 4.5 ps, cooled it to 1400 K in 9 ps and then to 100 K, and relaxed it. r²SCAN in our DFT code at 500 eV (PAW, Γ point, dipole correction) then relaxed it for up to 12 steps, towards 0.12 eV/Å. Atoms tagged 0 stayed where the potentials put them, and those tagged 2 moved as one body. The undoped stacks' and crystalline oxides' values were calculated beforehand in our DFT code, with the same PAW files. A threshold shift is the vacuum step of a blank, which is the same stack with a layer of HfO₂, less this stack's. The learned potential is poor for open 4f shells, so it melted Y in place of Dy, and only the DFT relaxation tells the two apart. There Dy is trivalent, with its 4f electrons held in the core, so their levels are left out of the gap. In trials with P alone, no chain of bonds joined the silica to the hafnia in 3 of 16 cells. The shift of such a cell is that of two separate faces with the oxide between them, and not of a bonded gate stack.", "check_against_measurements": "This method missed its check: for six elements, differences between mean shifts were 0.32 V off, where 0.25 was allowed and predicting no change gives 0.44. That supports a large change's direction, and not its size. The other quantities are unchecked. Measured with Dy alone, in other stacks: about −0.25 V from a 1 nm cap, of which an unknown share reached the interface (Van Elshocht et al., Journal of Vacuum Science and Technology B 27, 209, 2009). No measured shift was compared for P.", "limits": "There is no silicon channel, gate metal or fixed charge, and the layer was put at the interface by hand. The potentials have no explicit long-range electrostatics. PET-MAD's energies favour large dipoles more than r²SCAN's do, so it probably exaggerates differences between layers. The slab's free faces can set its gap. The melt's height is fixed by an assumed volume for each oxide, which the added thickness mostly repeats.", "note": "This is one small glass. Its step scatters from glass to glass by 0.6 to 1.2 V, depending on the layer, so only the mean of many is a prediction. A state's shares are as our DFT code divides it among the atoms, and another division would give other shares.", "caution": "Some of these results are doubtful; see the notes after them.", "zero_of_the_shifts": "The blank only adds HfO₂ to HfO₂, which should shift nothing, yet its vacuum step lies 0.26 ± 0.05 V from that of the stack with no layer, for an unknown cause. So the zero of these shifts is unsure by about that much, and those from the blank were mostly more negative than the measured ones.", "threshold_shift_of_all_cells_V": {"mean": -0.463, "standard_error": 0.103, "cells": 126, "mean_from_the_stack_with_no_layer": -0.189}, "r2SCAN": {"vacuum_step_hafnia_less_silica_eV": -2.047, "slab_gap_eV": 3.735, "highest_filled_state_shares": {"Si": 0.01, "O": 0.92, "Hf": 0.0, "P": 0.0, "Dy": 0.06}, "lowest_empty_state_shares": {"Si": 0.0, "O": 0.39, "Hf": 0.61, "P": 0.0, "Dy": 0.0}, "threshold_shift_V": 0.519, "largest_force_left_eV_per_angstrom": 0.09, "dopants": {"Dy": {"effective_coordination_number": 4.13, "oxygen_bond_angstrom": 2.182, "share_of_its_oxygens_on_Si": 0.12, "share_of_its_oxygens_on_Hf": 0.25}, "P": {"effective_coordination_number": 3.78, "oxygen_bond_angstrom": 1.535, "share_of_its_oxygens_on_Si": 0.05, "share_of_its_oxygens_on_Hf": 0.62}}, "Si_O_Si_bridges": 47, "oxygens_on_one_Si": 2, "O_O_bonds": 0}, "structure_from_the_learned_potentials": {"cell_angstrom": [10.5, 10.5, 30.0], "elements": "Si O O O O O O O O O Si O Si O O Si Si Si O O O O Si O O O O O Si O O Si O O O Si Si O O O O O O O O Si O Si O O Si Si Si O Si Si Si Si O O Si O O Si O O O Si O O Si O O O Hf Hf Hf O O Hf Hf O O O O Hf O O O Hf O O Hf O O O Hf O O Hf Hf Hf O Hf O O O O Hf O Hf O O O Hf Hf O O O O Hf O Hf O Hf O O O O Hf O O O O O O O Hf O O O O Hf Hf P O P P P O O O O O O O O P O O O Dy O P O O O Dy O O", "tags": "10111111100010110000100100100100111111000100100010111111100011001100011121121111111122221112121212122121122122222111212221212212122211211121122211111111111111111111111111", "positions_angstrom": [[6.81, 4.261, 11.544], [1.604, 3.578, 8.603], [9.019, 1.721, 9.435], [10.218, 3.662, 10.571], [7.707, 5.518, 11.939], [8.183, 9.804, 9.928], [7.332, 0.104, 12.419], [5.94, 4.589, 10.191], [5.665, 9.5, 10.555], [5.848, 6.997, 8.965], [1.526, 3.075, 7.07], [8.261, 9.441, 5.338], [9.214, 2.424, 10.851], [1.726, 1.472, 7.004], [9.878, 6.83, 11.912], [0.608, 7.817, 11.633], [8.939, 3.014, 5.985], [4.393, 4.19, 7.012], [9.164, 0.213, 7.462], [5.529, 4.785, 5.953], [3.982, 0.966, 10.487], [5.599, 0.946, 6.167], [9.341, 0.075, 5.844], [0.221, 9.261, 12.282], [7.541, 5.536, 7.523], [2.897, 3.779, 6.406], [3.938, 2.304, 12.797], [0.413, 10.182, 5.582], [8.28, 0.438, 8.782], [1.99, 7.205, 12.263], [4.138, 5.215, 8.244], [7.196, 8.347, 5.971], [1.725, 5.261, 10.634], [7.522, 8.094, 11.766], [0.887, 0.111, 10.12], [0.582, 0.244, 11.736], [1.552, 9.292, 9.425], [5.826, 4.051, 12.802], [1.435, 9.415, 7.822], [3.192, 10.084, 5.934], [8.231, 4.339, 5.281], [9.923, 1.379, 11.9], [5.116, 2.912, 7.707], [6.744, 0.899, 8.497], [8.411, 6.725, 9.689], [7.1, 5.345, 5.963], [7.702, 2.66, 7.008], [7.386, 6.855, 8.467], [3.071, 9.1, 9.965], [7.171, 6.848, 5.283], [1.271, 3.802, 10.156], [4.975, 5.751, 9.539], [3.057, 1.619, 11.639], [7.792, 2.98, 11.399], [4.377, 10.048, 9.784], [8.382, 6.821, 11.313], [7.157, 9.583, 11.221], [1.708, 10.411, 6.566], [7.702, 8.119, 7.5], [9.097, 1.572, 5.193], [4.332, 3.774, 13.291], [3.303, 4.937, 12.825], [4.488, 10.1, 8.163], [6.295, 1.896, 7.305], [0.766, 8.01, 10.018], [10.141, 0.489, 14.641], [5.653, 8.899, 5.988], [4.717, 10.113, 6.554], [10.487, 3.394, 6.495], [2.176, 2.771, 10.969], [2.785, 5.934, 11.642], [4.06, 6.33, 10.731], [4.672, 5.946, 24.807], [0.417, 7.538, 19.176], [5.11, 5.748, 19.662], [6.111, 9.449, 23.28], [10.328, 2.332, 19.418], [6.537, 4.374, 19.206], [0.685, 5.278, 17.166], [7.754, 0.738, 20.705], [2.094, 7.526, 20.493], [3.468, 9.274, 20.79], [6.442, 2.463, 21.007], [8.978, 2.456, 20.99], [2.231, 5.948, 24.756], [0.861, 2.448, 23.275], [9.923, 9.448, 24.807], [4.996, 0.699, 22.989], [3.628, 6.149, 20.959], [5.58, 2.474, 19.016], [8.815, 9.348, 20.923], [10.245, 7.698, 22.992], [7.504, 7.802, 20.675], [4.997, 7.697, 22.994], [4.546, 2.606, 17.167], [10.247, 4.199, 22.991], [5.022, 9.655, 19.585], [2.231, 2.448, 24.748], [1.087, 5.866, 21.193], [8.777, 4.197, 24.384], [6.114, 2.448, 23.285], [7.93, 4.251, 20.662], [9.923, 5.948, 24.807], [9.529, 5.967, 18.187], [6.286, 9.585, 21.189], [4.996, 4.197, 22.993], [2.272, 0.696, 22.793], [9.641, 4.23, 19.398], [0.862, 5.949, 23.281], [2.231, 9.452, 24.754], [3.524, 4.196, 24.381], [7.482, 2.451, 24.763], [7.524, 4.194, 22.8], [3.991, 1.046, 19.627], [2.403, 4.352, 20.693], [10.2, 9.458, 19.403], [7.524, 0.703, 22.8], [1.36, 2.467, 21.037], [7.523, 7.698, 22.799], [4.672, 9.447, 24.804], [3.525, 0.696, 24.379], [2.876, 10.285, 16.307], [6.111, 5.947, 23.283], [6.436, 5.907, 21.23], [3.526, 7.696, 24.382], [7.481, 9.451, 24.754], [5.824, 7.738, 19.528], [2.274, 4.2, 22.794], [8.532, 6.257, 19.958], [8.776, 7.697, 24.383], [9.925, 2.446, 24.804], [10.245, 0.697, 22.989], [8.344, 8.618, 18.512], [2.39, 2.377, 15.752], [4.672, 2.445, 24.807], [4.171, 3.833, 19.877], [3.015, 4.539, 16.782], [2.377, 0.525, 20.66], [7.482, 5.949, 24.756], [7.381, 2.476, 17.873], [1.126, 0.564, 19.072], [2.274, 7.698, 22.798], [0.861, 9.448, 23.279], [8.777, 0.697, 24.383], [4.122, 7.698, 17.429], [3.623, 7.932, 15.946], [8.415, 3.011, 16.872], [4.098, 9.547, 15.902], [1.889, 4.711, 17.849], [1.657, 3.422, 18.662], [4.975, 9.109, 17.336], [8.538, 4.552, 16.998], [9.844, 2.394, 17.292], [1.027, 9.367, 21.069], [5.036, 9.953, 14.865], [9.11, 7.272, 16.63], [9.136, 0.718, 19.246], [3.586, 3.168, 16.144], [2.438, 5.654, 18.913], [10.17, 9.516, 17.224], [8.07, 2.51, 15.483], [8.097, 0.522, 14.407], [2.015, 0.636, 12.395], [8.818, 8.734, 17.008], [6.404, 0.568, 19.161], [4.378, 3.728, 14.939], [4.836, 6.396, 17.584], [0.8, 0.806, 16.235], [7.906, 9.464, 16.065], [3.191, 8.068, 18.568]]}, "structure_after_r2SCAN": {"cell_angstrom": [10.5, 10.5, 30.0], "elements": "Si O O O O O O O O O Si O Si O O Si Si Si O O O O Si O O O O O Si O O Si O O O Si Si O O O O O O O O Si O Si O O Si Si Si O Si Si Si Si O O Si O O Si O O O Si O O Si O O O Hf Hf Hf O O Hf Hf O O O O Hf O O O Hf O O Hf O O O Hf O O Hf Hf Hf O Hf O O O O Hf O Hf O O O Hf Hf O O O O Hf O Hf O Hf O O O O Hf O O O O O O O Hf O O O O Hf Hf P O P P P O O O O O O O O P O O O Dy O P O O O Dy O O", "tags": "10111111100010110000100100100100111111000100100010111111100011001100011121121111111122221112121212122121122122222111212221212212122211211121122211111111111111111111111111", "positions_angstrom": [[6.805, 4.28, 11.525], [1.604, 3.578, 8.603], [9.007, 1.725, 9.43], [10.206, 3.684, 10.551], [7.68, 5.541, 11.948], [8.179, 9.774, 9.89], [7.278, 0.167, 12.292], [5.937, 4.596, 10.174], [5.636, 9.459, 10.521], [5.848, 6.997, 8.965], [1.526, 3.075, 7.07], [8.261, 9.441, 5.338], [9.207, 2.446, 10.833], [1.726, 1.472, 7.004], [9.864, 6.837, 11.912], [0.585, 7.829, 11.621], [8.939, 3.014, 5.985], [4.393, 4.19, 7.012], [9.164, 0.213, 7.462], [5.529, 4.785, 5.953], [3.955, 0.955, 10.465], [5.599, 0.946, 6.167], [9.341, 0.075, 5.844], [0.202, 9.274, 12.268], [7.541, 5.536, 7.523], [2.897, 3.779, 6.406], [3.938, 2.301, 12.756], [0.413, 10.182, 5.582], [8.28, 0.438, 8.782], [1.974, 7.226, 12.236], [4.138, 5.215, 8.244], [7.196, 8.347, 5.971], [1.706, 5.291, 10.583], [7.516, 8.115, 11.759], [0.869, 0.118, 10.108], [0.561, 0.255, 11.721], [1.528, 9.292, 9.419], [5.806, 4.062, 12.768], [1.435, 9.415, 7.822], [3.192, 10.084, 5.934], [8.231, 4.339, 5.281], [9.912, 1.398, 11.876], [5.116, 2.912, 7.707], [6.744, 0.899, 8.497], [8.404, 6.722, 9.695], [7.1, 5.345, 5.963], [7.702, 2.66, 7.008], [7.386, 6.855, 8.467], [3.043, 9.088, 9.963], [7.171, 6.848, 5.283], [1.259, 3.818, 10.144], [4.97, 5.758, 9.528], [3.036, 1.62, 11.61], [7.792, 3.006, 11.388], [4.349, 10.031, 9.774], [8.369, 6.834, 11.317], [7.129, 9.575, 11.16], [1.708, 10.411, 6.566], [7.702, 8.119, 7.5], [9.097, 1.572, 5.193], [4.301, 3.792, 13.201], [3.261, 4.937, 12.752], [4.488, 10.1, 8.163], [6.295, 1.896, 7.305], [0.726, 8.019, 10.007], [10.012, 0.586, 14.521], [5.653, 8.899, 5.988], [4.717, 10.113, 6.554], [10.487, 3.394, 6.495], [2.156, 2.787, 10.966], [2.761, 5.964, 11.591], [4.051, 6.354, 10.707], [4.461, 6.053, 24.554], [0.24, 7.648, 18.94], [4.882, 5.862, 19.403], [5.9, 9.556, 23.027], [10.111, 2.453, 19.19], [6.313, 4.499, 18.952], [0.501, 5.43, 16.954], [7.542, 0.831, 20.45], [1.908, 7.635, 20.244], [3.253, 9.379, 20.536], [6.226, 2.569, 20.766], [8.748, 2.569, 20.741], [2.02, 6.055, 24.503], [0.65, 2.556, 23.022], [9.712, 9.555, 24.554], [4.785, 0.806, 22.736], [3.428, 6.259, 20.733], [5.375, 2.574, 18.8], [8.606, 9.451, 20.69], [10.034, 7.806, 22.739], [7.298, 7.912, 20.416], [4.786, 7.804, 22.74], [4.276, 2.652, 17.032], [10.036, 4.306, 22.738], [4.801, 9.746, 19.32], [2.02, 2.556, 24.495], [0.888, 5.975, 20.941], [8.566, 4.304, 24.131], [5.903, 2.555, 23.032], [7.705, 4.368, 20.405], [9.712, 6.055, 24.554], [9.318, 6.087, 17.945], [6.065, 9.685, 20.933], [4.786, 4.304, 22.74], [2.061, 0.803, 22.54], [9.428, 4.348, 19.163], [0.651, 6.056, 23.028], [2.02, 9.559, 24.5], [3.313, 4.303, 24.128], [7.271, 2.558, 24.51], [7.314, 4.301, 22.547], [3.797, 1.147, 19.421], [2.206, 4.461, 20.457], [10.002, 9.563, 19.172], [7.313, 0.811, 22.547], [1.144, 2.566, 20.797], [7.312, 7.805, 22.546], [4.461, 9.554, 24.551], [3.314, 0.804, 24.126], [2.724, 10.389, 16.075], [5.9, 6.054, 23.03], [6.222, 6.016, 20.974], [3.315, 7.804, 24.129], [7.27, 9.559, 24.5], [5.633, 7.841, 19.264], [2.063, 4.307, 22.541], [8.338, 6.366, 19.732], [8.565, 7.805, 24.13], [9.714, 2.554, 24.551], [10.034, 0.805, 22.736], [8.141, 8.704, 18.295], [2.196, 2.49, 15.524], [4.461, 2.553, 24.554], [3.97, 3.938, 19.667], [2.821, 4.636, 16.564], [2.167, 0.637, 20.405], [7.271, 6.056, 24.502], [7.216, 2.6, 17.682], [0.934, 0.673, 18.803], [2.063, 7.805, 22.545], [0.65, 9.555, 23.026], [8.566, 0.805, 24.13], [3.966, 7.802, 17.162], [3.42, 8.021, 15.696], [8.234, 3.13, 16.66], [3.911, 9.628, 15.613], [1.7, 4.846, 17.624], [1.443, 3.567, 18.445], [4.823, 9.196, 17.038], [8.355, 4.669, 16.772], [9.662, 2.52, 17.078], [0.818, 9.492, 20.827], [4.816, 10.002, 14.541], [8.901, 7.383, 16.391], [8.943, 0.819, 19.019], [3.391, 3.251, 15.965], [2.288, 5.787, 18.672], [9.973, 9.603, 17.015], [7.882, 2.636, 15.276], [7.978, 0.64, 14.252], [1.999, 0.64, 12.378], [8.619, 8.837, 16.789], [6.193, 0.66, 18.91], [4.301, 3.78, 14.848], [4.658, 6.491, 17.317], [0.67, 0.9, 16.112], [7.708, 9.585, 15.87], [3.061, 8.192, 18.327]]}, "notes_on_the_results": {"known_limit": "Where our DFT code holds a lanthanide's 4f shell in the core, it uses pslibrary's PAW files with an added f projector. That projector was set by agreement with VASP, so a repeat in VASP isn't wholly independent. "}, "run_times": ["melt and quench of 2 cells with the learned potential PET-MAD, 64 runs (170 atoms): 3,767 to 6,128 s each on 4 vCPUs (AMD EPYC).", "r²SCAN relaxation in our DFT code, 128 runs (170 atoms): 126 to 942 s each on 16 vCPUs (AMD EPYC, Intel Xeon).", "HSE06 single point in our DFT code, 4 runs (170 atoms): 458 to 932 s each on 16 vCPUs (AMD EPYC, Intel Xeon)."]}